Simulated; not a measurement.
{"formula": "Mg3Al2Si3O12", "space_group": "Ia-3d", "property": "the electronic and static permittivities, Born charges and optical vibrations at Γ", "method": {"name": "the dielectric response, starting from the crystal as relaxed in BLYP", "program": "our DFT code", "run_in": "BLYP", "as_run": ["Our DFT code calculated the response to a field and the vibrations at Γ by perturbation theory in BLYP, for the relaxed crystal."], "by_quantity": ["birefringence: BLYP, of the electrons alone, at long wavelengths; in size", "refractive index: BLYP, of the electrons alone, at long wavelengths"], "in_general": "Perturbation theory gives the electronic permittivity and, except in most magnets, the Born charges. Where it can't take the ground state's functional, another stands in. Harmonic vibrations give the ions' part. Against measurements, r²SCAN's electronic permittivity was typically 5% off (HSE06's 2%), at worst 31% high or 66% low, and the top frequency 3%. Across 120 crystals, r²SCAN's static permittivity was typically 4% off below 20, and 21% above. Our DFT code gives the electrons' response and force constants. A repeat uses VASP. Our own scripts take slopes where runs give only forces or Berry phases, impose symmetry and sum rules, find the modes, and apply Gonze and Lee's formulas."}, "notes": ["Our DFT code calculated the response to a field and the vibrations at Γ by perturbation theory in BLYP, for the relaxed crystal."], "structure": {"cell": {"a": 11.644}, "sites": [["Mg", "24c", 0.125, 0, 0.25], ["Al", "16a", 0, 0, 0], ["Si", "24d", 0.375, 0, 0.25], ["O", "96h", 0.0327, 0.549, 0.3464]], "relaxed_in": "BLYP", "starting_structure": "a measured one from the Crystallography Open Database"}, "values": {"electronic_permittivity": 3.03, "static_permittivity": 21.0, "refractive_index": 1.74, "birefringence": 0, "lowest_optical_vibration_at_Γ_in_cm⁻¹": 68, "highest_vibration_at_Γ_without_the_longitudinal_shift_in_cm⁻¹": 1007, "highest_vibration_at_Γ_with_the_longitudinal_shift_in_cm⁻¹": 1007}, "notes_on_the_results": {"notes": ["Electronic permittivity ε∞, with the ions held: 3.03. Well below the gap and above the vibrations, the mean gives a refractive index of 1.740.", "Born charges in e, as means over directions: Mg +2.29 (principal values +1.99, +2.43 and +2.45), Al +3.15 (principal values +2.75, +3.36 and +3.36), Si +3.07, O −1.87 (principal values −2.43, −1.60 and −1.56).", "Static permittivity, with the ions free and the cell held: 21.0. Of the 17.9 that the ions add to the mean, 10.3 comes from the vibration at 87 cm⁻¹ (kinetic energy 81% Mg), 2.60 from that at 163 cm⁻¹ (74% Mg and 17% O) and 1.60 from that at 426 cm⁻¹ (64% Al and 31% O). The polar vibrations' mean frequency, weighted by what each adds and taken over inverse squares, is 109 cm⁻¹.", "Optical vibrations at Γ, without the longitudinal shift, run from 68 to 1007 cm⁻¹, and number 237. The lowest one's kinetic energy is 82% Mg and 16% O, and the highest one's 61% O and 37% Si. With the field that a long polar wave brings, the polar vibrations reach 995 cm⁻¹ at most, so the highest frequency is still the 1007 of one that isn't polar."]}, "run_times": {"this_calculation": ["Our DFT code, BLYP DFPT Γ-point phonons, permittivity and Born charges with their ground state (80 atoms, 3×3×3 k-mesh, 3×3×3 k-mesh for the density and further k-points of its own for the field's response): 3.0 min on 16 vCPUs (AMD EPYC)."]}}